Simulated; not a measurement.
{"material": "amorphous SiO₂/largely crystalline HfO₂ with an oxide layer of 75% Ti and 25% Dy", "family": "dipole layers between amorphous silica and largely crystalline hafnia", "design": {"dopant": "Dy", "codopant": "Ti", "share": 75}, "added_cations_1e14_per_cm2": {"Dy": 1.81, "Ti": 5.44}, "method": "Learned potentials made this structure. NEP89 quenched the two films, and PET-MAD relaxed them, and then, with every mass set to 25 u, melted the middle of the stack at 5000 K, held it at 3200 K for 4.5 ps, cooled it to 1400 K in 9 ps and then to 100 K, and relaxed it. r²SCAN in our DFT code at 500 eV (PAW, Γ point, dipole correction) then relaxed it for up to 12 steps, towards 0.12 eV/Å. Atoms tagged 0 stayed where the potentials put them, and those tagged 2 moved as one body. The undoped stacks' and crystalline oxides' values were calculated beforehand in our DFT code, with the same PAW files. A threshold shift is the vacuum step of a blank, which is the same stack with a layer of HfO₂, less this stack's. The learned potential is poor for open 4f shells, so it melted Y in place of Dy, and only the DFT relaxation tells the two apart. There Dy is trivalent, with its 4f electrons held in the core, so their levels are left out of the gap.", "check_against_measurements": "This method missed its check: for six elements, differences between mean shifts were 0.32 V off, where 0.25 was allowed and predicting no change gives 0.44. That supports a large change's direction, and not its size. The other quantities are unchecked. Measured with Dy alone, in other stacks: about −0.25 V from a 1 nm cap, of which an unknown share reached the interface (Van Elshocht et al., Journal of Vacuum Science and Technology B 27, 209, 2009). Measured with Ti alone, in other stacks: about +0.25 V for 1 nm of its oxide (Maeng et al., Applied Physics Letters 96, 082905, 2010).", "limits": "There is no silicon channel, gate metal or fixed charge, and the layer was put at the interface by hand. The potentials have no explicit long-range electrostatics. PET-MAD's energies favour large dipoles more than r²SCAN's do, so it probably exaggerates differences between layers. The slab's free faces can set its gap. The melt's height is fixed by an assumed volume for each oxide, which the added thickness mostly repeats.", "note": "This is one small glass. Its step scatters from glass to glass by 0.6 to 1.2 V, depending on the layer, so only the mean of many is a prediction. A state's shares are as our DFT code divides it among the atoms, and another division would give other shares.", "caution": "Some of these results are doubtful; see the notes after them.", "zero_of_the_shifts": "The blank only adds HfO₂ to HfO₂, which should shift nothing, yet its vacuum step lies 0.26 ± 0.05 V from that of the stack with no layer, for an unknown cause. So the zero of these shifts is unsure by about that much, and those from the blank were mostly more negative than the measured ones. This layer's mean shift is negative from the blank and positive from the stack with no layer, so the calculation doesn't show which way it moves a threshold.", "threshold_shift_of_all_cells_V": {"mean": -0.011, "standard_error": 0.064, "cells": 127, "mean_from_the_stack_with_no_layer": 0.257}, "r2SCAN": {"vacuum_step_hafnia_less_silica_eV": -0.036, "slab_gap_eV": 2.67, "highest_filled_state_shares": {"O": 0.95, "Si": 0.0, "Hf": 0.05, "Ti": 0.0, "Dy": 0.0}, "lowest_empty_state_shares": {"O": 0.21, "Si": 0.0, "Hf": 0.01, "Ti": 0.78, "Dy": 0.0}, "threshold_shift_V": -0.93, "largest_force_left_eV_per_angstrom": 0.074, "dopants": {"Dy": {"effective_coordination_number": 4.15, "oxygen_bond_angstrom": 2.204, "share_of_its_oxygens_on_Si": 0.56, "share_of_its_oxygens_on_Hf": 0.33}, "Ti": {"effective_coordination_number": 4.33, "oxygen_bond_angstrom": 1.865, "share_of_its_oxygens_on_Si": 0.27, "share_of_its_oxygens_on_Hf": 0.64}}, "Si_O_Si_bridges": 43, "oxygens_on_one_Si": 10, "O_O_bonds": 0}, "HSE06_on_that_structure": {"vacuum_step_hafnia_less_silica_eV": -0.038, "slab_gap_eV": 3.846}, "structure_from_the_learned_potentials": {"cell_angstrom": [10.5, 10.5, 29.0], "elements": "O Si Si Si O O O Si O O O O O O O Si O O Si Si O O Si O O Si O O Si O Si O Si O Si O O O Si O O O O O Si Si O O O Si O O O O Si O O Si O O O O O Si O Si O Si Si Si O O O O Hf O O O Hf Hf O Hf O Hf Hf O O Hf O O O O Hf O O O O Hf Hf O O O Hf O O Hf O O O O Hf O Hf Hf O O Hf Hf Hf O O O O O O O O O Hf O O Hf Hf Hf Hf O O O O Hf O O O O O O Ti O Dy Ti O O O O Dy O O O Ti O O O O O Ti Ti Ti", "tags": "00010101100101010011101101110001011110000001000010010101011110101100010112121211111222221212111212222222112122211212121121221211112122121122211111111111111111111111111", "positions_angstrom": [[7.743, 0.365, 5.608], [9.655, 6.299, 8.226], [7.18, 1.645, 6.483], [9.118, 7.23, 11.229], [1.966, 5.513, 5.81], [2.35, 3.5, 9.661], [10.245, 7.582, 7.441], [2.877, 8.136, 9.79], [2.517, 1.289, 10.876], [6.762, 8.245, 5.413], [7.498, 1.3, 8.061], [1.274, 9.887, 12.735], [8.402, 5.485, 7.576], [7.865, 2.157, 11.272], [0.429, 5.288, 8.148], [10.163, 9.747, 12.739], [3.124, 0.401, 6.834], [3.268, 7.054, 7.572], [2.847, 9.553, 12.626], [9.423, 2.204, 11.793], [7.584, 7.245, 11.688], [9.973, 4.476, 5.856], [6.713, 6.909, 13.031], [3.133, 8.442, 13.77], [5.882, 6.712, 7.4], [10.237, 4.923, 13.103], [7.16, 8.08, 14.159], [7.147, 10.324, 10.191], [1.796, 0.036, 7.704], [5.55, 1.588, 6.283], [4.544, 6.226, 8.158], [1.918, 7.074, 10.495], [3.195, 3.532, 8.25], [9.22, 6.83, 9.674], [8.181, 8.996, 15.023], [9.633, 0.766, 12.486], [0.949, 9.173, 18.066], [1.057, 1.199, 8.598], [6.973, 10.341, 8.61], [4.412, 6.795, 5.274], [4.245, 4.676, 7.776], [9.366, 8.758, 5.422], [4.045, 2.17, 8.359], [5.251, 1.654, 11.08], [7.913, 9.271, 6.002], [8.308, 4.665, 6.178], [7.144, 5.593, 5.375], [2.264, 9.379, 8.749], [3.544, 2.962, 12.693], [2.872, 6.86, 5.994], [5.365, 10.351, 8.252], [4.324, 7.067, 9.6], [7.734, 9.245, 7.651], [3.357, 8.982, 11.183], [6.051, 6.814, 5.789], [0.081, 2.465, 10.691], [7.751, 3.126, 6.152], [6.731, 0.969, 11.272], [2.176, 0.687, 16.203], [4.901, 7.295, 15.898], [9.751, 8.698, 11.574], [1.903, 3.441, 7.238], [9.399, 3.486, 12.848], [0.908, 4.65, 6.715], [9.86, 5.403, 14.61], [3.795, 1.633, 11.816], [0.64, 10.018, 6.733], [0.274, 8.526, 6.242], [4.538, 0.976, 7.401], [1.473, 2.113, 9.916], [1.712, 7.989, 5.604], [5.183, 6.967, 12.625], [1.158, 2.421, 14.434], [2.274, 5.722, 21.905], [7.214, 4.162, 17.942], [10.247, 2.227, 21.698], [0.547, 5.881, 17.91], [2.274, 9.223, 21.908], [5.108, 2.062, 19.557], [4.625, 5.57, 19.624], [3.226, 5.577, 17.802], [9.965, 5.784, 19.669], [4.51, 10.223, 15.424], [3.74, 9.221, 23.305], [6.404, 0.478, 22.203], [7.52, 2.23, 21.906], [4.992, 5.728, 21.721], [6.404, 7.476, 22.204], [1.391, 2.085, 18.076], [5.035, 0.475, 23.678], [0.64, 3.818, 16.574], [7.85, 3.978, 23.722], [10.184, 9.258, 19.644], [8.519, 3.674, 16.291], [8.736, 4.375, 19.158], [7.517, 9.228, 21.908], [9.586, 1.112, 16.536], [3.74, 2.221, 23.305], [8.997, 2.227, 23.286], [10.289, 7.477, 23.653], [7.849, 0.479, 23.721], [10.245, 5.726, 21.698], [3.739, 5.722, 23.303], [4.992, 9.227, 21.722], [8.386, 8.658, 16.588], [2.24, 0.287, 18.439], [2.592, 7.471, 23.722], [6.8, 2.1, 18.02], [2.592, 3.972, 23.721], [5.035, 7.473, 23.679], [1.16, 0.472, 22.186], [3.417, 5.327, 14.28], [2.11, 7.474, 18.255], [1.16, 3.972, 22.184], [3.686, 0.405, 19.808], [2.592, 0.471, 23.726], [4.318, 5.378, 16.053], [8.997, 5.726, 23.286], [1.851, 4.02, 18.341], [0.91, 7.448, 20.034], [10.29, 3.973, 23.654], [8.878, 7.545, 19.368], [10.287, 0.476, 23.654], [5.035, 3.975, 23.68], [5.947, 5.873, 18.134], [4.993, 2.228, 21.722], [4.212, 1.562, 17.685], [6.151, 0.429, 20.115], [4.94, 9.228, 19.553], [1.012, 0.242, 20.064], [2.275, 2.22, 21.908], [7.306, 7.548, 18.139], [1.159, 7.473, 22.184], [8.996, 9.226, 23.286], [7.804, 0.399, 17.458], [7.519, 5.727, 21.907], [0.961, 4.322, 20.023], [6.324, 9.361, 17.988], [7.85, 7.476, 23.72], [6.404, 3.977, 22.204], [10.245, 9.226, 21.698], [6.107, 3.937, 19.912], [3.646, 7.386, 19.645], [3.633, 3.716, 19.41], [6.69, 0.19, 12.664], [9.861, 6.063, 12.059], [0.634, 1.922, 16.229], [5.546, 1.958, 14.684], [7.219, 3.626, 14.535], [2.44, 3.629, 14.011], [3.297, 3.318, 15.784], [6.217, 7.592, 20.007], [7.375, 10.465, 15.274], [5.934, 4.273, 16.134], [3.171, 6.553, 12.371], [8.307, 6.005, 17.154], [2.218, 7.494, 16.196], [7.077, 5.449, 13.622], [9.74, 5.076, 16.395], [3.514, 9.106, 17.787], [8.758, 10.408, 19.01], [1.339, 4.754, 12.929], [3.813, 0.374, 12.902], [9.545, 9.258, 14.166], [3.845, 1.528, 16.001], [3.603, 8.498, 15.776], [5.828, 0.273, 14.272]]}, "structure_after_r2SCAN": {"cell_angstrom": [10.5, 10.5, 29.0], "elements": "O Si Si Si O O O Si O O O O O O O Si O O Si Si O O Si O O Si O O Si O Si O Si O Si O O O Si O O O O O Si Si O O O Si O O O O Si O O Si O O O O O Si O Si O Si Si Si O O O O Hf O O O Hf Hf O Hf O Hf Hf O O Hf O O O O Hf O O O O Hf Hf O O O Hf O O Hf O O O O Hf O Hf Hf O O Hf Hf Hf O O O O O O O O O Hf O O Hf Hf Hf Hf O O O O Hf O O O O O O Ti O Dy Ti O O O O Dy O O O Ti O O O O O Ti Ti Ti", "tags": "00010101100101010011101101110001011110000001000010010101011110101100010112121211111222221212111212222222112122211212121121221211112122121122211111111111111111111111111", "positions_angstrom": [[7.743, 0.365, 5.608], [9.655, 6.299, 8.226], [7.18, 1.645, 6.483], [9.206, 7.158, 11.23], [1.966, 5.513, 5.81], [2.347, 3.491, 9.659], [10.245, 7.582, 7.441], [2.905, 8.151, 9.798], [2.609, 1.24, 10.805], [6.762, 8.245, 5.413], [7.498, 1.3, 8.061], [1.39, 9.762, 12.631], [8.402, 5.485, 7.576], [7.918, 2.012, 11.456], [0.429, 5.288, 8.148], [10.296, 9.615, 12.697], [3.124, 0.401, 6.834], [3.268, 7.054, 7.572], [2.958, 9.43, 12.556], [9.521, 2.074, 11.857], [7.677, 7.154, 11.681], [9.973, 4.476, 5.856], [6.838, 6.739, 13.014], [3.229, 8.248, 13.625], [5.882, 6.712, 7.4], [10.409, 4.823, 13.034], [7.318, 7.888, 14.151], [7.279, 10.26, 10.152], [1.796, 0.036, 7.704], [5.55, 1.588, 6.283], [4.544, 6.226, 8.158], [1.953, 7.125, 10.557], [3.195, 3.532, 8.25], [9.245, 6.784, 9.673], [8.413, 8.75, 14.978], [9.743, 0.646, 12.562], [1.192, 8.81, 17.859], [1.057, 1.199, 8.598], [6.973, 10.341, 8.61], [4.412, 6.795, 5.274], [4.245, 4.676, 7.776], [9.366, 8.758, 5.422], [4.045, 2.17, 8.359], [5.352, 1.463, 11.043], [7.913, 9.271, 6.002], [8.308, 4.665, 6.178], [7.144, 5.593, 5.375], [2.264, 9.379, 8.749], [3.729, 2.868, 12.584], [2.872, 6.86, 5.994], [5.365, 10.351, 8.252], [4.326, 7.011, 9.604], [7.734, 9.245, 7.651], [3.517, 9.028, 11.076], [6.051, 6.814, 5.789], [0.121, 2.348, 10.709], [7.751, 3.126, 6.152], [6.816, 0.796, 11.307], [2.369, 0.369, 15.988], [5.149, 7.014, 15.717], [9.826, 8.638, 11.5], [1.903, 3.441, 7.238], [9.53, 3.395, 12.846], [0.908, 4.65, 6.715], [10.17, 5.283, 14.564], [3.89, 1.492, 11.772], [0.64, 10.018, 6.733], [0.274, 8.526, 6.242], [4.538, 0.976, 7.401], [1.52, 2.073, 9.923], [1.712, 7.989, 5.604], [5.304, 6.792, 12.614], [1.349, 2.177, 14.268], [2.56, 5.348, 21.706], [7.401, 3.828, 17.704], [10.533, 1.852, 21.499], [0.786, 5.564, 17.716], [2.561, 8.848, 21.709], [5.356, 1.711, 19.361], [4.868, 5.207, 19.452], [3.456, 5.237, 17.667], [10.243, 5.427, 19.487], [4.702, 9.93, 15.281], [4.026, 8.847, 23.106], [6.691, 0.104, 22.004], [7.806, 1.855, 21.707], [5.278, 5.353, 21.522], [6.691, 7.102, 22.005], [1.634, 1.729, 17.902], [5.321, 0.101, 23.479], [0.814, 3.472, 16.442], [8.137, 3.604, 23.523], [10.448, 8.885, 19.454], [8.7, 3.367, 16.018], [9.055, 4.069, 18.741], [7.803, 8.853, 21.71], [9.808, 0.79, 16.457], [4.026, 1.846, 23.106], [9.283, 1.852, 23.087], [10.575, 7.102, 23.454], [8.135, 0.105, 23.522], [10.532, 5.351, 21.499], [4.025, 5.347, 23.104], [5.278, 8.852, 21.523], [8.667, 8.392, 16.521], [2.483, -0.067, 18.238], [2.878, 7.096, 23.523], [7.0, 1.784, 17.84], [2.878, 3.597, 23.522], [5.322, 7.098, 23.48], [1.446, 0.097, 21.987], [3.549, 5.115, 14.185], [2.354, 7.118, 18.076], [1.446, 3.597, 21.984], [3.951, 0.046, 19.594], [2.878, 0.096, 23.527], [4.523, 5.116, 15.917], [9.283, 5.351, 23.087], [2.098, 3.66, 18.134], [1.182, 7.071, 19.844], [10.577, 3.599, 23.455], [9.147, 7.17, 19.172], [10.574, 0.102, 23.455], [5.322, 3.6, 23.481], [6.143, 5.539, 17.936], [5.279, 1.854, 21.524], [4.417, 1.233, 17.477], [6.421, 0.074, 19.898], [5.186, 8.872, 19.378], [1.294, -0.142, 19.862], [2.561, 1.846, 21.709], [7.545, 7.202, 17.978], [1.446, 7.098, 21.985], [9.282, 8.851, 23.087], [8.034, 0.074, 17.414], [7.805, 5.352, 21.708], [1.232, 3.963, 19.817], [6.555, 9.01, 17.82], [8.136, 7.102, 23.521], [6.691, 3.603, 22.005], [10.531, 8.852, 21.499], [6.384, 3.604, 19.706], [3.907, 7.044, 19.454], [3.897, 3.344, 19.211], [6.768, -0.148, 12.584], [9.974, 5.982, 12.031], [0.831, 1.602, 16.08], [5.744, 1.678, 14.561], [7.369, 3.374, 14.313], [2.573, 3.443, 13.899], [3.459, 3.061, 15.659], [6.481, 7.218, 19.82], [7.64, 10.23, 15.232], [6.111, 3.968, 15.943], [3.292, 6.366, 12.31], [8.451, 5.724, 16.88], [2.491, 7.099, 16.017], [7.249, 5.273, 13.532], [9.92, 4.77, 16.288], [3.751, 8.755, 17.585], [9.016, 10.074, 18.94], [1.487, 4.581, 12.775], [3.841, 0.28, 12.888], [9.755, 9.012, 14.104], [4.016, 1.258, 15.801], [3.822, 8.187, 15.632], [6.086, -0.019, 14.259]]}, "notes_on_the_results": {"known_limit": "Where our DFT code holds a lanthanide's 4f shell in the core, it uses pslibrary's PAW files with an added f projector. That projector was set by agreement with VASP, so a repeat in VASP isn't wholly independent. "}, "run_times": ["melt and quench of 2 cells with the learned potential PET-MAD, 64 runs (167 atoms): 2,048 to 5,146 s each on 4 vCPUs (AMD EPYC, Intel Xeon).", "r²SCAN relaxation in our DFT code, 127 runs (167 atoms): 100 to 1,174 s each on 16 vCPUs (AMD EPYC, Intel Xeon).", "HSE06 single point in our DFT code, 4 runs (167 atoms): 507 to 1,115 s each on 16 vCPUs (AMD EPYC, Intel Xeon)."]}